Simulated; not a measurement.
{"material": "amorphous Si₉₁La₉ oxide", "family": "silicate glasses and oxynitrides", "design": {"base": "Si", "second": "La", "second_percent": 9, "third": null, "third_percent": 0, "fourth": null, "fourth_percent": 0, "nitrogen": 0}, "nominal_atomic_percent": {"La": 3.05, "O": 66.16, "Si": 30.8}, "method": "One cell of this glass, which learned potentials quenched from the melt and DFT then relaxed. One cell's values scatter about the glass's. Springs kept the hot anions from pairing. So fast a quench leaves more disorder than a real glass has, and the composition may really crystallise or unmix. VASP then calculated the cells in r²SCAN+rVV10 at one k-point, without spin. A cell counts as relaxed if no force is over 0.15 eV/Å. A learned potential proposes how the ions follow a strain or a field, and directions in which it slides are pinned. That can leave one cell's modulus a fifth too high. The moduli are Voigt's averages, an upper bound. Neighbours are counted within 1.32 times the cation's usual distance to its three nearest anions, and their means are over the cations. The mean bond length averages each kind of bond's median. The formation energy is from the elements' crystals and molecules, whose runs had their own cutoff and k-meshes, with no correction. The electrons' responses are plain r²SCAN's. The spectrum is of independent electrons on a finer mesh, with the empty bands raised by HSE06's shift. Tauc's line is fitted where α is 30,000 to 200,000 per cm, and no gap is given where it ends well below the cells' lowest transitions. The index is at 633 nm, from ε∞ in a finite field, with that spectrum's dispersion.", "check_against_measurements": {"summary": "Against measurements on dense films and bulk glasses of oxides and oxynitrides, this method's mean error, and its root-mean-square error in a change, were: density 1% low and 5% (45 cases); Young's modulus 18% low and 21% (29 cases); index 1% high and 3% (34 cases); dielectric constant κ 3% low and 37% (76 cases); Tauc gap 13% low and 23% (31 cases, and 1 with no value). Over amorphous materials of all sorts, they were 1% high and 2% for 50 bond lengths, and 1% high and 13% for 53 coordination numbers. No formation energy or thermal conductivity was compared.", "properties": {"density": {"bar": "met", "least_change_taken_as_resolved": "12%"}, "Young's modulus": {"bar": "missed, with an error in a change of 21% (23% among films), against a bar of 11% and 64% for predicting no change", "least_change_taken_as_resolved": "26%"}, "refractive index": {"bar": "missed, with an error in a change of 4.1% among films, against a bar of 3.5% and 19% for predicting no change", "least_change_taken_as_resolved": "7%"}, "dielectric constant κ": {"bar": "missed, with an error in a change of 37% (45% among films), against a bar of 15% and 90% for predicting no change", "least_change_taken_as_resolved": "57%"}, "Tauc gap": {"bar": "missed, with an error in a change of 23%, against a bar of 9% and 39% for predicting no change", "least_change_taken_as_resolved": "26%"}, "mean bond length": {"bar": "missed, with an error in a change of 2.7% among films, against a bar of 2% and 22% for predicting no change", "least_change_taken_as_resolved": "4%"}, "mean coordination number": {"bar": "missed, with an error in a change of 13% (15% among films), against a bar of 10% and 69% for predicting no change", "least_change_taken_as_resolved": "17%"}}}, "atoms_in_the_cell": {"La": 4, "O": 66, "Si": 30}, "density_g_per_cm3": 2.797, "youngs_modulus_gpa": 71.878, "mean_coordination": 4.235, "mean_bond_length_angstrom": 1.767, "formation_energy_ev_per_atom": -3.058, "bulk_modulus_gpa": 46.846, "shear_modulus_gpa": 28.883, "failures": [], "structure_from_the_learned_potential": {"cubic_cell_side_angstrom": 11.336, "positions_angstrom": {"La": [[11.085, 4.44, 7.516], [4.402, 2.385, 8.531], [8.824, 1.668, 6.295], [6.022, 0.956, 3.927]], "O": [[3.399, 1.798, 10.984], [10.738, 3.739, 0.756], [2.335, 9.474, 1.484], [11.272, 2.137, 7.095], [9.033, 10.766, 6.606], [3.364, 4.094, 4.409], [9.655, 9.68, 3.997], [9.021, 7.227, 3.508], [8.529, 6.927, 10.216], [1.952, 8.944, 5.638], [7.287, 3.058, 4.693], [3.837, 5.934, 7.099], [10.909, 7.667, 5.345], [3.979, 6.412, 0.328], [1.876, 6.282, 8.775], [6.222, 7.831, 11.025], [1.015, 8.25, 3.304], [3.165, 2.762, 6.722], [4.786, 6.213, 4.813], [0.32, 4.631, 3.029], [8.341, 8.341, 5.857], [10.307, 6.196, 1.472], [9.895, 3.584, 4.81], [8.143, 0.343, 8.987], [8.531, 8.812, 0.73], [9.028, 6.285, 7.702], [4.941, 1.72, 1.997], [7.679, 6.465, 1.323], [9.572, 1.921, 10.448], [8.624, 0.87, 4.188], [1.518, 8.214, 10.64], [6.564, 1.41, 7.154], [3.571, 3.889, 1.189], [9.215, 11.127, 1.879], [11.246, 3.767, 9.531], [6.413, 5.704, 7.083], [7.081, 10.418, 3.268], [2.016, 6.428, 4.95], [1.399, 11.166, 6.932], [1.049, 3.654, 5.313], [2.061, 10.823, 10.6], [10.885, 7.262, 9.098], [4.399, 7.08, 9.252], [5.123, 10.644, 5.31], [2.308, 1.604, 1.902], [0.698, 1.72, 11.126], [3.255, 6.053, 2.702], [1.423, 8.854, 8.155], [3.775, 4.437, 9.307], [8.749, 8.803, 8.406], [3.738, 9.876, 7.389], [6.619, 10.05, 7.463], [10.851, 0.287, 8.764], [1.102, 10.933, 3.214], [8.615, 3.888, 7.396], [3.994, 9.022, 10.929], [1.495, 5.47, 0.823], [5.427, 0.427, 9.268], [5.405, 8.088, 6.447], [2.518, 1.567, 4.47], [9.794, 10.567, 10.734], [0.176, 2.005, 3.421], [11.082, 9.415, 1.36], [8.251, 5.467, 5.328], [1.942, 1.428, 8.871], [8.59, 4.681, 2.861]], "Si": [[4.667, 7.568, 10.767], [2.157, 9.74, 7.025], [3.488, 5.855, 8.683], [8.258, 9.483, 7.017], [0.993, 9.553, 2.368], [2.469, 9.4, 11.228], [8.621, 10.823, 3.379], [1.11, 7.671, 9.185], [7.977, 5.287, 6.915], [9.481, 8.228, 4.676], [3.668, 2.26, 1.253], [0.078, 5.02, 1.465], [8.358, 4.159, 4.362], [6.659, 0.288, 8.308], [1.138, 7.8, 4.836], [7.727, 7.553, 0.143], [9.57, 0.454, 9.744], [3.34, 5.708, 4.259], [9.284, 7.367, 8.882], [8.909, 6.17, 2.312], [1.542, 1.141, 3.231], [11.333, 3.458, 4.074], [5.165, 6.499, 6.364], [9.646, 9.971, 0.869], [5.126, 9.677, 6.534], [3.085, 5.423, 1.233], [10.889, 2.824, 10.778], [0.688, 0.95, 7.864], [2.014, 1.084, 10.482], [2.578, 2.983, 5.288]]}}, "structure_relaxed_by_dft": {"cubic_cell_side_angstrom": 11.336, "positions_angstrom": {"La": [[11.103, 4.45, 7.531], [4.4, 2.382, 8.553], [8.831, 1.669, 6.309], [6.03, 0.944, 3.903]], "O": [[3.389, 1.783, 10.989], [10.733, 3.735, 0.763], [2.339, 9.473, 1.48], [11.281, 2.143, 7.085], [9.039, 10.763, 6.609], [3.364, 4.089, 4.417], [9.679, 9.684, 4.005], [9.033, 7.232, 3.515], [8.541, 6.939, 10.234], [1.962, 8.947, 5.623], [7.276, 3.061, 4.703], [3.83, 5.944, 7.084], [10.915, 7.666, 5.358], [3.967, 6.423, 0.319], [1.868, 6.281, 8.751], [6.223, 7.83, 11.02], [1.005, 8.246, 3.301], [3.154, 2.778, 6.742], [4.79, 6.211, 4.8], [0.313, 4.635, 3.034], [8.338, 8.343, 5.855], [10.302, 6.2, 1.471], [9.891, 3.585, 4.817], [8.141, 0.335, 8.986], [8.524, 8.832, 0.743], [9.021, 6.292, 7.71], [4.953, 1.733, 1.982], [7.673, 6.482, 1.338], [9.573, 1.92, 10.446], [8.625, 0.876, 4.196], [1.525, 8.205, 10.632], [6.564, 1.405, 7.164], [3.564, 3.892, 1.179], [9.243, 11.14, 1.889], [11.274, 3.754, 9.54], [6.411, 5.699, 7.078], [7.111, 10.41, 3.265], [2.015, 6.424, 4.952], [1.398, 11.167, 6.921], [1.047, 3.665, 5.323], [2.041, 10.813, 10.592], [10.885, 7.265, 9.086], [4.395, 7.084, 9.241], [5.135, 10.652, 5.32], [2.311, 1.61, 1.917], [0.692, 1.703, 11.139], [3.237, 6.044, 2.698], [1.416, 8.857, 8.142], [3.77, 4.442, 9.301], [8.741, 8.807, 8.412], [3.739, 9.866, 7.385], [6.621, 10.047, 7.463], [10.842, 0.291, 8.747], [1.1, 10.931, 3.213], [8.624, 3.891, 7.396], [3.997, 9.032, 10.912], [1.485, 5.466, 0.815], [5.42, 0.399, 9.273], [5.419, 8.085, 6.448], [2.507, 1.566, 4.492], [9.8, 10.57, 10.73], [0.175, 2.008, 3.431], [11.086, 9.413, 1.353], [8.254, 5.472, 5.33], [1.932, 1.422, 8.873], [8.59, 4.684, 2.868]], "Si": [[4.667, 7.574, 10.757], [2.158, 9.739, 7.015], [3.482, 5.86, 8.67], [8.255, 9.484, 7.019], [0.994, 9.549, 2.365], [2.47, 9.396, 11.223], [8.648, 10.829, 3.386], [1.109, 7.673, 9.174], [7.979, 5.291, 6.917], [9.489, 8.231, 4.684], [3.663, 2.266, 1.252], [0.072, 5.022, 1.466], [8.357, 4.158, 4.368], [6.657, 0.275, 8.314], [1.142, 7.8, 4.832], [7.726, 7.568, 0.155], [9.57, 0.453, 9.739], [3.339, 5.705, 4.254], [9.283, 7.372, 8.888], [8.907, 6.176, 2.319], [1.54, 1.14, 3.242], [11.331, 3.463, 4.082], [5.166, 6.498, 6.353], [9.652, 9.981, 0.869], [5.131, 9.671, 6.536], [3.076, 5.426, 1.221], [10.893, 2.817, 10.787], [0.688, 0.948, 7.856], [2.005, 1.073, 10.482], [2.573, 2.987, 5.303]]}}, "run_times": ["melt and quench on the learned potential PET-MAD-S 1.6 (with VASP's single points, to correct its pressure), 5 runs (98 to 103 atoms): 4,999 to 7,957 s each on 4 vCPUs (AMD EPYC, Intel Xeon).", "r²SCAN+rVV10 relaxation in VASP, 6 runs (98 to 103 atoms): 268 to 1,241 s each on 16 vCPUs (AMD EPYC, Intel Xeon).", "r²SCAN response to a field in VASP, 4 runs (98 to 103 atoms): 1,172 to 2,334 s each on 16 vCPUs (AMD EPYC, Intel Xeon).", "r²SCAN+rVV10 force constants in VASP, 4 runs (98 to 103 atoms): 522 to 762 s each on 16 vCPUs (AMD EPYC, Intel Xeon).", "r²SCAN+rVV10 elastic constants in VASP, 6 runs (98 to 103 atoms): 852 to 1,592 s each on 16 vCPUs (AMD EPYC, Intel Xeon).", "HSE06 levels in VASP, 4 runs (98 to 103 atoms): 157 to 249 s each on 16 vCPUs (AMD EPYC, Intel Xeon).", "r²SCAN optical spectrum in VASP, 4 runs (98 to 103 atoms): 382 to 855 s each on 16 vCPUs (AMD EPYC, Intel Xeon).", "melt and quench on the learned potential PET-MAD-S 1.6 (98 atoms): 2,945 s on 4 vCPUs (Intel Xeon)."]}